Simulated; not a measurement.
{"formula": "Cs2SnSeS2", "space_group": "C2/m", "property": "orbital make-up of the electronic states", "method": {"name": "r²SCAN+rVV10, with Löwdin's projections of the states", "program": "our DFT code", "known_error": "In our tests on 61 crystals, our DFT code and VASP agreed within 0.05 eV on a centre and 1 point on a share nine times in ten, but another choice of orbitals often changes a share by 10 to 60% of itself, and typically moves a centre by 0.1 eV, or by 0.3 for an early metal's d and 0.7 for a metal's p."}, "notes": ["Our DFT code projects the states on free atoms' orbitals, made orthogonal by Löwdin's method, and our own script averages over energy, so counts and shares are approximate.", "A shell's centre is the mean energy of the middle 80% of its filled states, over all its element's atoms, and its marks are the means around their 10% and 90% points. Its count includes its share of the bonds, so a formally empty shell has one too.", "Energies are from the valence-band top, and states are counted down to −17 eV. A shell may have gaps between its marks, so its centre is a mean and needn't be a level. Weight in a distant band can pull a mark far out, and the centre too.", "The shares of the highest filled and the lowest empty state are means over any states that are degenerate with them. Those within 0.3 eV can differ, since a flatter band nearby can outweigh that state.", "The rest of the states lies in shells that aren't named, such as most elements' outer s, or in no orbital, as between the atoms. At the lowest empty state it is so large that the named shells are a poor description. Most metals' empty p shells aren't projected on, so their neighbours' counts and shares take in part of that weight.", "The empty d shell of Cs isn't projected on, so the other atoms' shares take in part of that weight.", "These states are calculated without spin–orbit coupling, which would split Cs 5p, Se 4p and Sn 5p.", "The remaining notes are on the crystal's structure and ground state.", "The gap in r²SCAN+rVV10 is typically 20 to 30% too narrow, by our tests."], "values": {"filled_shells": {"Cs 5p": {"electrons_per_atom": 6.0, "centre_eV": -7.5, "lower_mark_eV": -7.7, "upper_mark_eV": -7.3}, "Sn 5s": {"electrons_per_atom": 1.2, "centre_eV": -7.75, "lower_mark_eV": -13.1, "upper_mark_eV": -5.5}, "Sn 5p": {"electrons_per_atom": 2.0, "centre_eV": null, "lower_mark_eV": null, "upper_mark_eV": -1.9}, "Se 4p": {"electrons_per_atom": 4.9, "centre_eV": -0.77, "lower_mark_eV": -3.3, "upper_mark_eV": -0.2}, "S 3p": {"electrons_per_atom": 4.9, "centre_eV": -1.52, "lower_mark_eV": -4.3, "upper_mark_eV": -0.4}}, "shares_within_0.3_eV_of_the_valence_band_top_percent": {"Se 4p": 74, "S 3p": 21, "Sn 5p": 1, "the rest": 4}, "shares_within_0.3_eV_of_the_conduction_band_bottom_percent": {"Sn 5s": 30, "S 3p": 30, "Se 4p": 15, "Sn 5p": 3, "the rest": 22}, "shares_of_the_highest_filled_state_percent": {"Se 4p": 89, "S 3p": 7, "Sn 5p": 1, "the rest": 3}, "shares_of_the_lowest_empty_state_percent": {"Sn 5s": 19, "S 3p": 19, "Se 4p": 14, "the rest": 48}}, "structure": {"cell": {"a": 14.283, "b": 7.308, "c": 10.317, "beta": 125.07}, "sites": [["Cs", "4i", 0.0768, 0, 0.3593], ["Cs", "4i", 0.2932, 0, 0.1697], ["Sn", "4i", 0.38, 0, 0.8115], ["Se", "4i", 0.3914, 0, 0.582], ["S", "4g", 0, 0.2516, 0], ["S", "4i", 0.201, 0, 0.7705]], "relaxed_in": "r²SCAN+rVV10", "starting_structure": "a calculated one from the Open Quantum Materials Database"}, "ground_state": {"method": "r²SCAN+rVV10", "program": "our DFT code", "energy_above_hull_meV_per_atom": 0, "magnetic_order": "none"}, "notes_on_the_results": {"notes": ["Part of Sn 5p lies far down, among the s bands, which pull its lower mark down to −11.8 eV, and can pull its centre too, which comes out at −5.02 eV, so neither is given as a value.", "The highest energy at which Cs 5p holds most of the states is −7.28 eV, and the next band begins 1.00 eV above that.", "The remaining notes are on the crystal's structure and ground state.", "The crystal's relaxation began in space group P-1 with 12 atoms in the primitive cell, and ended within 0.03 Å of the higher symmetry of space group C2/m."]}, "run_times": {"this_property": ["Our DFT code, r²SCAN+rVV10 single point with density of states (12 atoms, 60 k-points, 560-point k-mesh for the density of states): 68 s on 16 vCPUs (AMD EPYC)."]}}